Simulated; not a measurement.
{"formula": "BaPtAu11", "space_group": "C2/m", "property": "orbital make-up of the electronic states", "method": {"name": "r²SCAN, with Löwdin's projections of the states", "program": "our DFT code", "known_error": "In our tests on 61 crystals, our DFT code and VASP agreed within 0.05 eV on a centre and 1 point on a share nine times in ten, but another choice of orbitals often changes a share by 10 to 60% of itself, and typically moves a centre by 0.1 eV, or by 0.3 for an early metal's d and 0.7 for a metal's p."}, "notes": ["Our DFT code projects the states on free atoms' orbitals, made orthogonal by Löwdin's method, and our own script averages over energy, so counts and shares are approximate.", "A shell's centre is the mean energy of the middle 80% of its filled states, over all its element's atoms, and its marks are the means around their 10% and 90% points. Its count includes its share of the bonds, so a formally empty shell has one too.", "Energies are from the Fermi level, and states are counted down to −12 eV, or −17 for Ba 5p. A shell may have gaps between its marks, so its centre is a mean and needn't be a level. Weight in a distant band can pull a mark far out, and the centre too.", "Densities of states are of both spins, and are converged to about 5%, except beside narrow peaks and in dips. Those at the Fermi level are averaged over about 0.1 eV, so beside a steep edge they take in its tail.", "The empty d shell of Ba is projected on for the shares, and not for the counts.", "The d shell of Ba is wide enough to take in part of the neighbours' states, so its weight at the Fermi level can be too high.", "These states are calculated without spin–orbit coupling, which would split Au 5d, Ba 5p and Pt 5d."], "caution": "Some of these results are doubtful; see the notes after them.", "values": {"filled_shells": {"Ba 5p": {"electrons_per_atom": 6.0, "centre_eV": -13.37, "lower_mark_eV": -13.4, "upper_mark_eV": -12.5}, "Pt 5d": {"electrons_per_atom": 9.2, "centre_eV": -2.76, "lower_mark_eV": -5.6, "upper_mark_eV": -1.1}, "Au 5d": {"electrons_per_atom": 9.8, "centre_eV": -4.17, "lower_mark_eV": -6.1, "upper_mark_eV": -2.3}}, "states_at_the_fermi_level_per_eV_per_atom": 0.28, "mean_states_per_eV_per_atom_in_ranges_from_the_fermi_level": {"−1.5 to 0 eV": 0.39, "−0.3 to 0 eV": 0.27, "0 to 0.3 eV": 0.25, "0 to 1.5 eV": 0.28}, "shares_at_the_fermi_level_percent": {"Au 5d": 24, "Pt 5d": 11, "Ba 5d": 8, "the rest": 57}, "states_at_the_fermi_level_per_eV_per_atom_of_its_element": {"Ba 5d": 0.28, "Pt 5d": 0.41, "Au 5d": 0.081}}, "structure": {"cell": {"a": 5.713, "b": 13.273, "c": 7.206, "beta": 111.62}, "sites": [["Ba", "2a", 0, 0, 0], ["Pt", "2c", 0, 0, 0.5], ["Au", "2d", 0, 0.5, 0.5], ["Au", "4e", 0.25, 0.25, 0], ["Au", "8j", 0.109, 0.3902, 0.2212], ["Au", "8j", 0.1486, 0.1751, 0.3534]], "relaxed_in": "r²SCAN", "starting_structure": "a calculated one from the Alexandria database"}, "ground_state": {"method": "r²SCAN", "program": "our DFT code", "energy_above_hull_meV_per_atom": 13, "magnetic_order": "none"}, "notes_on_the_results": {"notes": ["Within 1.5 eV of the Fermi level the density of states, per eV and atom and averaged over about 0.1 eV, is highest (0.74) at the lower end of that range. Within 1.5 eV of the Fermi level it is lowest (0.23) at +0.25 eV.", "The rest of the states lies in shells that aren't named, such as most elements' outer s, or in no orbital, as between the atoms. At the Fermi level it is so large that the named shells are a poor description. Most metals' empty p shells aren't projected on, so their neighbours' counts and shares take in part of that weight."]}, "run_times": {"this_property": ["Our DFT code, r²SCAN single point with density of states, 2 runs (13 atoms, 294 k-points, 1,690-point k-mesh for the density of states): 83 s to 1.9 min each on 16 vCPUs (AMD EPYC).", "Of these, the runs added for the analysis of the shells (methods run: r²SCAN) used 30 vCPU-minutes.", "Of these, the runs added for the analysis of the Fermi level (methods run: r²SCAN) used 22 vCPU-minutes.", "A calculation may also rest on runs that weren't added for it."]}}